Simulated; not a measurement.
{"fragment": "CH3CH2CH2CH2", "formula": "C4H9", "face": "Rh(211)", "about": "Part of a network of reactions for the thermal atomic layer deposition of Rh on itself. The slab was cut from the crystal at rev-vdW-DF2's lattice (a = 3.811 Å), and is 8.4 Å thick, with its lowest 50% of atoms held. It has (111) terraces three atoms wide, between (100) steps. In rev-vdW-DF2's tests of this slab with Cl, CO and an adatom, a finer k-mesh than the energies' moved an energy of adsorption by up to 0.02 eV (1.3%), a wider cell (where the site was the same) by 0.006 eV (0.4%), and more held layers by 0.03 eV (1.7%), where the percentages are of those energies' mean size. The clean slab has no moment in rev-vdW-DF2, but r²SCAN+rVV10 has a magnetic state that is 2 meV an atom lower, which isn't used.", "method": "Plane-wave PAW DFT. rev-vdW-DF2 made the structures and vibrations, from starts that learned potentials proposed, and r²SCAN+rVV10, optB88-vdW and RPBE are single points on those structures. optB88-vdW is close kin to rev-vdW-DF2, so their agreement shows little, and RPBE has no dispersion, so it binds large fragments too weakly. A star marks what is adsorbed. Each fragment is alone in its cell on a clean face, where a film that grows is crowded and rough. Energies are electronic, with no zero-point energy unless they say so. The slab is Rh72, with its lowest 36 atoms held, in a cell of 1.07 nm² by 25 Å, with a dipole correction. Its k-mesh is 2×2 shifted for structures and 3×3 for energies, which are extrapolated from a Gaussian smearing of 0.2 eV. Each energy had a search for lower electronic states. rev-vdW-DF2's also tested for a magnet, and the other methods have spin only where it found one. Free molecules and solids were relaxed in rev-vdW-DF2 too, in cells and meshes of their own, and each method has one cutoff for them and the slab. Atoms count as bonded within 1.22 times the sum of their covalent radii plus 0.1 Å, and hollows of different stacking aren't told apart. Wavenumbers are with the slab held still, so by the reduced mass the stretch of a bond to one of its atoms is too low, by up to about half where that atom is much the lighter.", "search": "The learned potential PET-MAD relaxed 112 starts, which were made by docking it at random sites. It then tried 64 changes to the lowest. Another learned potential relaxed 144 more starts. DFT relaxed 5 of the proposed structures.", "known_errors": ["Against 9 binding energies of H, O and small molecules on Ru, Rh and Ir, derived from measurements, the mean absolute error was 0.33 eV (29% of the mean size) in rev-vdW-DF2, 0.49 (43%) in r²SCAN+rVV10, 0.33 (29%) in optB88-vdW and 0.29 (25%) in RPBE. In rev-vdW-DF2, all of them were too strong. RPBE's error is mostly that of NH₃ and two alkanes, which it binds too weakly or not at all. In rev-vdW-DF2, 7 differences between them of over 0.2 eV (0.61 on average) were 25% off, and 100% had the right sign. So rev-vdW-DF2 missed our pass mark (0.2 eV and 25%, with differences under 50% off and 85% right in sign). Trends between faces are barely tested. No measured case had a halogen, a precursor or a large ligand, or was on Mo or a compound.", "A random 75 early fragments were searched again, about three times as hard and from another seed. In rev-vdW-DF2 that found a state over 0.1 eV lower (3% of a mean formation energy) in 6 of them, by at most 0.8 eV. The larger ones among them had had about 50 to 65 starts on PET-MAD, where later ones have 112."], "first_starts_that_became_something_else_on_PET-MAD": {"CH3CH2CHCH2* + H*": 2}, "formation_energy_eV": {"reaction": "4 CH4(g) → CH3CH2CH2CH2* + 3.5 H2(g)", "rev-vdW-DF2": 1.64, "r²SCAN+rVV10": 1.72, "optB88-vdW": 1.61, "RPBE": 3.05, "range": "1.44 eV, 72% of their mean size (0.11 eV without RPBE)", "signs": "agree"}, "in_rev-vdW-DF2": {"bonded": "C to 2 Rh; H to 1 Rh", "bonds_to_the_slab_Å": {"C1–Rh(s)": [2.11, 2.32], "H2–Rh(s)": [1.89]}, "own_bonds_Å": {"C1–H2": 1.17, "C1–C4": 1.52, "C4–C7": 1.53, "C7–C10": 1.53}, "bader_charge_e": -0.15, "bader_charges_e": {"C1": -0.21, "C4": 0.05, "C7": 0.04, "C10": 0.02}, "work_function_eV": {"clean": 5.15, "with_it": 4.75}, "d_band_centre_of_the_bonded_atoms_when_clean_eV": -1.59, "largest_move_of_a_slab_atom_Å": 0.07, "wavenumbers_cm-1": "21 55 82 90 132 208 241 295 398 443 540 710 822 842 941 981 1032 1049 1119 1166 1221 1259 1274 1323 1356 1372 1402 1419 1437 1442 2296 2860 2871 2880 2899 2906 2930 2974 3002", "poses_and_their_eV_above_it_on_the_structures_mesh": [["C to 2 Rh; H to 1 Rh", 0.0], ["C to 2 Rh; H to 1 Rh (×2); C to 1 Rh", 0.04]], "structure_Å": "C1 0.00 0.00 1.76; H2 0.65 -0.96 1.88; H3 -0.87 -0.27 2.39; C4 0.78 1.19 2.31; H5 1.60 1.45 1.61; H6 1.27 0.89 3.26; C7 -0.08 2.43 2.55; H8 -0.58 2.71 1.61; H9 -0.89 2.18 3.27; C10 0.74 3.61 3.07; H11 1.24 3.37 4.02; H12 1.52 3.89 2.34; H13 0.11 4.50 3.23; Rh(s) 0.91 -1.25 0.03; Rh(s) -1.16 0.40 0.04"}, "run_times": ["a search for a fragment's poses with the learned potential PET-MAD (85 atoms): 890 s on 16 vCPUs (Intel Xeon).", "relaxations with a learned potential, and not DFT (85 atoms): 44 s on one shared H100.", "rev-vdW-DF2 relaxation of a slab, 6 runs (72 to 85 atoms): 34 to 933 s each on 16 vCPUs (AMD EPYC, Intel Xeon).", "rev-vdW-DF2 single point on a slab, with a search for lower electronic states, 4 runs (72 to 85 atoms): 25 to 366 s each on 16 vCPUs (AMD EPYC).", "r²SCAN+rVV10 single point on a slab, with a search for lower electronic states, 2 runs (72 to 85 atoms): 122 to 255 s each on 16 vCPUs (AMD EPYC).", "optB88-vdW single point on a slab, with a search for lower electronic states, 2 runs (72 to 85 atoms): 38 to 151 s each on 16 vCPUs (AMD EPYC, Intel Xeon).", "RPBE single point on a slab, with a search for lower electronic states, 2 runs (72 to 85 atoms): 29 to 90 s each on 16 vCPUs (AMD EPYC, Intel Xeon).", "rev-vdW-DF2 force constants of an adsorbate by finite differences in the DFT code, 3 runs (85 atoms): 434 to 753 s each on 16 vCPUs (AMD EPYC, Intel Xeon)."]}